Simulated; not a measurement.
{"formula": "Hf", "space_group": "P6_3/mmc", "property": "a first look at the mean thermal expansion and, from orthorhombic up, each axis's", "method": {"name": "quasi-harmonic phonons in a learned potential, starting from the crystal as relaxed in r²SCAN", "program": "the learned potential PET-OMAD", "settings": {"potential": "PET-OMAD"}, "run_in": "PET-OMAD", "by_quantity": ["bulk modulus: PET-OMAD, Reuss's bound at 300 K, on a structure that the potential relaxed and DFT didn't", "Grüneisen parameter: PET-OMAD, quasi-harmonic to first order, on a structure that the potential relaxed and DFT didn't, at 300 K", "heat capacity: PET-OMAD, quasi-harmonic to first order, at constant pressure, on a structure that the potential relaxed and DFT didn't, at 300 K", "linear thermal expansion: PET-OMAD, quasi-harmonic to first order, on a structure that the potential relaxed and DFT didn't, at 300 K; a mean over directions", "mean linear thermal expansion: PET-OMAD, quasi-harmonic to first order, on a structure that the potential relaxed and DFT didn't; a mean over directions"], "in_general": "The potential, not DFT, relaxes the crystal, whose phonons are calculated with it pulled and pushed. Grüneisen's relation gives the expansion, at the volume of 0 K. A potential's phonons can change erratically with strain. Which axis expands most is often wrong. The potential gives the forces and stresses. Our own scripts relax the crystal and take its compliance and force constants by finite differences, phonopy interpolates those, and the scripts sum over the modes.", "caveats": ["The phonons are on a dense mesh, with the crystal pulled and pushed a little. The axes are those of its cell in P6_3/mmc, with a = 3.17 and c = 4.99 Å. The values along them are very unsure: the length of our pulls alone can part two equivalent directions by 10 × 10⁻⁶/K, as it did when hcp Zr was treated as orthorhombic.", "In our test PET-OMAD ranked the axes rightly for only 11 of 22 crystals. It leaves out electrons, spins, defects, melting and other changes of phase, and any anharmonicity beyond the modes' shift with strain.", "This first-order formula was chosen here over the full quasi-harmonic one because it matched measured expansions better, and this crystal may have been among those compared."]}, "notes": ["Thermal expansion, quasi-harmonic to first order, in the learned potential PET-OMAD, which learned PBEsol. The potential itself relaxed the crystal, to 21.72 Å³ per atom, and every value here is for that structure, which DFT didn't relax. The phonons are on a dense mesh, with the crystal pulled and pushed a little. The axes are those of its cell in P6_3/mmc, with a = 3.17 and c = 4.99 Å. The values along them are very unsure: the length of our pulls alone can part two equivalent directions by 10 × 10⁻⁶/K, as it did when hcp Zr was treated as orthorhombic. In our test PET-OMAD ranked the axes rightly for only 11 of 22 crystals. It leaves out electrons, spins, defects, melting and other changes of phase, and any anharmonicity beyond the modes' shift with strain."], "structure": {"cell": {"a": 3.198, "c": 5.047}, "sites": [["Hf", "2c", "1/3", "2/3", 0.25]], "relaxed_in": "r²SCAN", "starting_structure": "a measured one from the Crystallography Open Database"}, "values": {"mean_linear_thermal_expansion_at_300_K_by_a_learned_potential_in_10⁻⁶/K": 8.3, "mean_linear_thermal_expansion_from_300_to_1000_K_by_a_learned_potential_in_10⁻⁶/K": 8.4, "mean_Grüneisen_parameter_at_300_K_by_a_learned_potential": 1.25, "thermal_pressure_coefficient_at_300_K_by_a_learned_potential_in_MPa/K": 2.34, "Reuss_bulk_modulus_at_300_K_by_a_learned_potential_in_GPa": "93.2 (and 94.8 at 0 K without vibrations)", "heat_capacity_at_constant_pressure_at_300_K_by_a_learned_potential_in_J/(K·mol_of_atoms)": 24.7, "thermal_expansion_along_a_at_300_K_by_a_learned_potential_in_10⁻⁶/K": 7.2, "thermal_expansion_along_b_at_300_K_by_a_learned_potential_in_10⁻⁶/K": 7.2, "thermal_expansion_along_c_at_300_K_by_a_learned_potential_in_10⁻⁶/K": 10.5}, "notes_on_the_results": {"notes": ["At 300 K the mean linear coefficient is 8.3 × 10⁻⁶/K: 7.2 across c and 10.5 along c. The mean coefficient is 7.0 at 100 K, 8.1 at 200 K, 8.3 at 400 K, 8.4 at 500 K, 8.4 at 700 K, 8.4 at 1000 K and 8.4 at 1300 K, and averages 8.4 from 300 to 1000 K. The modes and the stiffness are kept as at 0 K, so a real crystal's coefficient usually rises further when hot.", "At 300 K the coefficient is the mean Grüneisen parameter, 1.25, times the heat capacity, 1.87 J/(K cm³), over three times the bulk modulus, 94.4 GPa by Reuss's bound, all at the volume that zero-point motion gives at 0 K. The first two multiply to the thermal pressure coefficient, by which the pressure rises at fixed volume: 2.34 MPa/K.", "The lowest third of the modes, at 64 cm⁻¹ on average, have a Grüneisen parameter of 0.82, and add 1.8 × 10⁻⁶/K to the mean coefficient. For the middle third (98 cm⁻¹) those are 1.24 and 2.7, and for the highest (123 cm⁻¹) 1.71 and 3.7.", "If the cell were held, the thermal pressure would grow by 2.19 across c and 2.70 along c, in MPa/K. The compliances that turn that into strain, at the volume of 0 K, are S₁₁ + S₁₂ = 5.79, S₁₃ = −2.04 and S₃₃ = 7.19 per TPa.", "Zero-point motion changes the static crystal's volume by +0.19%, and warming to 300 K by a further +0.59%. That takes the bulk modulus from the static crystal's 94.8 GPa to 93.2. The heat capacity at 300 K is 24.5 J/(K·mol of atoms) at constant volume, and 24.7 at constant pressure."]}, "run_times": {"this_calculation": ["The learned potential PET-OMAD, relaxation (2 atoms): 9 s on 4 vCPUs (AMD EPYC).", "The learned potential PET-OMAD, relaxation, and quasi-harmonic phonons in supercells (2-atom unit cell): 22 s on 4 vCPUs (AMD EPYC).", "Together these used 2.1 vCPU-minutes."]}}